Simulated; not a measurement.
{"material": "amorphous Ge₄₄As₂₀Te₃₆", "family": "selector and phase-change alloys", "design": {"base": "Ge", "second": "As", "second_percent": 20, "third": "Te", "third_percent": 36, "fourth": null, "fourth_percent": 0}, "nominal_atomic_percent": {"As": 20.0, "Ge": 44.0, "Te": 36.0}, "method": "One cell of this glass, which learned potentials quenched from the melt and DFT then relaxed. One cell's values scatter about the glass's. The melts were cooled under a load, which was chosen to bring six trial glasses near their measured densities. So fast a quench leaves more disorder than a real glass has, and the composition may really crystallise or unmix. The cells were relaxed in r²SCAN+rVV10 at one k-point, without spin, first by VASP and then more tightly by our DFT code, which moved this cell's atoms by up to 0.46 Å. The density, the neighbours, the spectrum and HSE06's levels are our DFT code's, of the cells as it left them. The moduli, the formation energy and any dielectric constant are VASP's, of the cells as VASP had left them. A cell counts as relaxed if no force is over 0.15 eV/Å. A learned potential proposes how the ions follow a strain or a field, and directions in which it slides are pinned. That can leave one cell's modulus a fifth too high. The moduli are Voigt's averages, an upper bound. Neighbours are counted within 0.4 Å of the sum of their covalent radii but not across four-membered rings, and their means are over the atoms. The mean bond length averages each kind of bond's median. The formation energy is from the elements' crystals and molecules, whose runs had their own cutoff and k-meshes, with no correction. The electrons' responses are plain r²SCAN's. The spectrum is our DFT code's, of independent electrons on a 2×2×2 mesh, with the empty bands raised by HSE06's shift. Tauc's line is fitted where α is 100,000 to 400,000 per cm. The index is at 1550 nm, from that spectrum alone. The index leaves out the defects' absorption, below the Tauc gap or under 0.25 eV in r²SCAN. A nearly gapless cell's index can be a fifth from the others'. In plain r²SCAN this cell's gap is 0.59 eV at Γ, but 0.32 eV on the spectrum's mesh, so a gap at Γ overstates its band gap.", "check_against_measurements": {"summary": "Against measurements on chalcogenide films and glasses, this method's mean error, and its root-mean-square error in a change, were: density 3% low and 4% (32 cases, and 1 with no value); Young's modulus 14% low and 20% (32 cases); index 7% high and 11% (18 cases); dielectric constant κ 4% high and 24% (8 cases, and 2 with no value); Tauc gap 22% low and 29% (27 cases). Over amorphous materials of all sorts, they were 1% high and 2% for 50 bond lengths, and 1% high and 13% for 53 coordination numbers. Between like materials the Tauc gap did no better than predicting no change. There were too few cases to judge dielectric constant κ. No formation energy or thermal conductivity was compared. The check didn't have our DFT code's relaxation, spectra and levels, so the errors with those are untested.", "properties": {"density": {"bar": "met", "least_change_taken_as_resolved": "10%"}, "Young's modulus": {"bar": "missed, with an error in a change of 20%, against a bar of 13% and 44% for predicting no change", "least_change_taken_as_resolved": "22%"}, "refractive index": {"bar": "missed, with an error in a change of 11%, against a bar of 3.5% and 22% for predicting no change", "least_change_taken_as_resolved": "13%"}, "mean bond length": {"bar": "missed, with an error in a change of 2.7% among films, against a bar of 2% and 22% for predicting no change", "least_change_taken_as_resolved": "4%"}, "mean coordination number": {"bar": "missed, with an error in a change of 13% (15% among films), against a bar of 10% and 69% for predicting no change", "least_change_taken_as_resolved": "17%"}}, "failed": {"Tauc gap, between like materials": "an error in a change of 29%, against a bar of 9% and 24% for predicting no change"}}, "atoms_in_the_cell": {"As": 20, "Ge": 44, "Te": 36}, "density_g_per_cm3": 5.326, "youngs_modulus_gpa": null, "mean_coordination": 3.06, "mean_bond_length_angstrom": 2.611, "formation_energy_ev_per_atom": 0.085, "refractive_index": 4.485, "tauc_gap_ev": 0.499, "bulk_modulus_gpa": null, "shear_modulus_gpa": null, "electronic_dielectric_constant": null, "hse06_gap_between_levels_at_gamma_ev": 0.801, "failures": [], "structure_from_the_learned_potential": {"cubic_cell_side_angstrom": 14.205, "positions_angstrom": {"As": [[13.18, 5.361, 4.984], [10.838, 5.82, 4.39], [8.694, 10.174, 13.595], [5.948, 8.68, 0.879], [7.507, 1.136, 6.925], [5.799, 6.453, 1.908], [4.418, 10.231, 4.963], [4.66, 2.985, 8.133], [9.548, 9.709, 9.419], [9.511, 14.132, 9.911], [7.302, 11.519, 6.36], [7.482, 12.744, 10.35], [2.449, 5.501, 3.488], [3.422, 3.833, 13.847], [13.997, 12.291, 4.37], [7.032, 5.479, 0.004], [1.936, 3.006, 3.458], [5.601, 9.325, 8.967], [4.85, 0.827, 1.907], [10.606, 12.808, 8.17]], "Ge": [[12.451, 1.867, 13.187], [12.34, 0.371, 7.587], [8.719, 2.391, 2.601], [5.723, 5.24, 8.736], [13.588, 8.712, 2.358], [0.584, 3.075, 12.679], [8.92, 2.74, 8.356], [5.514, 1.878, 10.104], [6.435, 0.072, 8.834], [3.421, 2.023, 5.381], [5.586, 8.633, 6.513], [2.626, 3.607, 9.258], [13.343, 9.326, 9.046], [0.085, 10.047, 0.26], [2.635, 10.63, 6.607], [7.434, 12.424, 13.75], [7.509, 10.872, 8.736], [12.297, 13.933, 5.129], [10.074, 10.694, 11.672], [13.706, 3.479, 3.438], [8.849, 13.369, 6.585], [8.875, 10.125, 5.099], [5.034, 8.009, 12.777], [3.069, 12.334, 12.638], [3.521, 5.686, 1.256], [1.029, 0.285, 3.289], [2.036, 11.321, 10.439], [0.13, 6.398, 2.993], [2.389, 6.917, 8.327], [10.455, 10.476, 1.076], [5.871, 3.342, 0.139], [13.167, 3.988, 9.417], [13.347, 9.874, 4.575], [3.783, 10.994, 8.739], [6.609, 1.092, 13.322], [3.64, 9.196, 1.368], [2.864, 2.164, 1.309], [10.935, 6.918, 10.87], [10.661, 13.129, 11.828], [11.595, 5.314, 12.676], [1.111, 12.57, 6.427], [9.063, 11.296, 2.97], [9.863, 6.795, 6.61], [9.695, 3.653, 4.727]], "Te": [[1.17, 0.442, 0.473], [1.16, 1.034, 6.51], [9.223, 4.609, 1.136], [6.789, 12.172, 2.205], [14.139, 5.465, 11.564], [14.203, 12.207, 8.807], [2.854, 8.523, 3.74], [4.439, 6.269, 6.519], [12.096, 6.518, 8.521], [11.202, 2.718, 6.847], [4.326, 13.331, 7.722], [7.591, 7.91, 4.862], [13.121, 13.877, 11.769], [1.027, 1.833, 10.31], [11.023, 3.108, 11.244], [3.596, 5.669, 10.569], [5.112, 10.645, 12.133], [3.742, 13.875, 3.983], [8.434, 7.55, 10.372], [13.456, 4.706, 1.178], [2.383, 11.433, 1.103], [7.342, 3.031, 11.478], [5.991, 2.959, 2.97], [7.989, 4.642, 6.559], [11.116, 8.063, 1.765], [12.168, 9.159, 11.829], [1.367, 8.809, 10.575], [1.131, 4.614, 7.386], [12.316, 1.381, 3.021], [0.722, 8.762, 6.518], [11.231, 9.642, 6.167], [4.125, 0.79, 12.029], [9.829, 13.557, 4.112], [12.565, 11.993, 1.045], [2.423, 7.555, 13.924], [9.664, 14.158, 13.992]]}}, "structure_relaxed_by_dft": {"cubic_cell_side_angstrom": 14.254, "positions_angstrom": {"As": [[13.213, 5.357, 5.011], [10.862, 5.854, 4.484], [8.687, 10.246, 13.622], [6.039, 8.515, 1.007], [7.555, 1.105, 6.826], [5.769, 6.196, 1.863], [4.344, 10.3, 4.913], [4.894, 3.195, 8.149], [9.625, 9.875, 9.401], [9.437, 14.193, 9.918], [7.345, 11.574, 6.311], [7.376, 12.811, 10.273], [2.432, 5.495, 3.404], [3.284, 3.669, 13.807], [14.037, 12.373, 4.475], [7.043, 5.289, 14.199], [1.913, 3.028, 3.406], [5.646, 9.348, 8.879], [4.761, 0.691, 1.923], [10.624, 12.797, 8.257]], "Ge": [[12.418, 1.964, 13.229], [12.34, 0.37, 7.752], [8.658, 2.334, 2.685], [5.751, 5.528, 8.708], [13.731, 8.77, 2.379], [0.557, 3.19, 12.837], [8.815, 2.707, 8.403], [5.63, 1.973, 10.146], [6.403, 0.152, 8.758], [3.372, 2.107, 5.393], [5.568, 8.713, 6.418], [2.762, 3.722, 9.187], [13.452, 9.55, 9.059], [0.144, 10.081, 0.276], [2.629, 10.707, 6.633], [7.688, 12.599, 13.952], [7.527, 10.936, 8.685], [12.344, 14.039, 5.23], [10.095, 10.819, 11.695], [13.704, 3.491, 3.436], [8.915, 13.389, 6.611], [8.887, 10.099, 5.075], [5.205, 7.893, 12.947], [3.353, 12.252, 12.719], [3.446, 5.569, 1.13], [0.972, 0.246, 3.318], [2.175, 11.344, 10.533], [0.106, 6.402, 3.009], [2.365, 6.975, 8.351], [10.545, 10.481, 1.018], [5.819, 3.122, 0.06], [13.325, 4.08, 9.529], [13.332, 9.951, 4.592], [3.851, 11.042, 8.75], [6.282, 0.709, 13.418], [3.732, 9.143, 1.372], [2.758, 2.007, 1.258], [11.11, 7.099, 10.835], [10.618, 13.258, 11.885], [11.639, 5.513, 12.702], [1.15, 12.699, 6.501], [9.15, 11.258, 2.951], [9.989, 6.828, 6.758], [9.676, 3.661, 4.843]], "Te": [[0.992, 0.268, 0.525], [1.087, 1.146, 6.542], [9.205, 4.529, 1.201], [6.861, 12.207, 2.229], [14.244, 5.571, 11.692], [0.126, 12.311, 8.934], [2.778, 8.572, 3.73], [4.371, 6.38, 6.481], [12.278, 6.638, 8.499], [11.177, 2.752, 7.015], [4.203, 13.464, 7.834], [7.547, 7.917, 4.855], [13.026, 14.105, 11.636], [1.182, 2.027, 10.436], [11.13, 3.291, 11.235], [3.592, 5.787, 10.578], [5.309, 10.516, 12.173], [3.648, 13.945, 4.108], [8.598, 7.647, 10.343], [13.333, 4.765, 1.202], [2.487, 11.415, 1.067], [7.623, 2.414, 11.771], [5.877, 2.878, 2.939], [7.994, 4.706, 6.686], [11.257, 8.078, 1.725], [12.254, 9.373, 11.847], [1.371, 8.867, 10.615], [1.173, 4.638, 7.325], [12.213, 1.448, 3.121], [0.679, 8.876, 6.531], [11.228, 9.587, 6.202], [4.058, 0.651, 11.833], [9.925, 13.517, 4.146], [12.657, 12.027, 1.019], [2.497, 7.543, 13.924], [9.815, 0.003, 14.18]]}}, "structure_as_vasp_had_left_it": {"cubic_cell_side_angstrom": 14.269, "positions_angstrom": {"As": [[13.217, 5.379, 5.004], [10.857, 5.876, 4.486], [8.703, 10.177, 13.655], [6.016, 8.592, 1.019], [7.584, 1.11, 6.849], [5.762, 6.294, 1.939], [4.37, 10.292, 4.921], [4.823, 3.147, 8.125], [9.635, 9.848, 9.416], [9.466, 14.172, 9.962], [7.356, 11.578, 6.326], [7.393, 12.798, 10.305], [2.425, 5.514, 3.431], [3.307, 3.744, 13.829], [14.078, 12.374, 4.445], [7.05, 5.439, 0.007], [1.92, 3.039, 3.414], [5.655, 9.344, 8.894], [4.838, 0.8, 1.914], [10.634, 12.804, 8.277]], "Ge": [[12.378, 1.907, 13.224], [12.363, 0.363, 7.757], [8.593, 2.343, 2.728], [5.753, 5.458, 8.717], [13.74, 8.778, 2.376], [0.524, 3.175, 12.868], [8.886, 2.693, 8.43], [5.611, 1.971, 10.125], [6.45, 0.14, 8.786], [3.419, 2.113, 5.383], [5.584, 8.699, 6.434], [2.723, 3.71, 9.196], [13.473, 9.528, 9.062], [0.131, 10.098, 0.268], [2.65, 10.71, 6.637], [7.589, 12.489, 13.913], [7.542, 10.927, 8.702], [12.379, 14.03, 5.228], [10.106, 10.757, 11.728], [13.715, 3.492, 3.443], [8.931, 13.398, 6.617], [8.914, 10.104, 5.096], [5.192, 7.927, 12.973], [3.302, 12.313, 12.738], [3.464, 5.619, 1.166], [1.011, 0.278, 3.31], [2.172, 11.374, 10.525], [0.102, 6.409, 2.999], [2.364, 6.983, 8.366], [10.548, 10.465, 1.036], [5.853, 3.258, 14.24], [13.363, 4.055, 9.534], [13.352, 9.962, 4.596], [3.865, 11.049, 8.759], [6.477, 0.866, 13.414], [3.701, 9.194, 1.378], [2.804, 2.064, 1.259], [11.104, 7.049, 10.83], [10.639, 13.195, 11.914], [11.621, 5.433, 12.683], [1.164, 12.695, 6.48], [9.154, 11.254, 2.963], [10.001, 6.848, 6.778], [9.657, 3.688, 4.85]], "Te": [[1.041, 0.323, 0.508], [1.121, 1.123, 6.528], [9.206, 4.438, 1.118], [6.86, 12.183, 2.249], [14.239, 5.561, 11.701], [0.107, 12.307, 8.898], [2.776, 8.578, 3.738], [4.384, 6.364, 6.496], [12.294, 6.616, 8.5], [11.21, 2.743, 6.969], [4.242, 13.477, 7.845], [7.577, 7.912, 4.873], [13.057, 14.034, 11.687], [1.165, 2.004, 10.466], [11.154, 3.198, 11.192], [3.569, 5.768, 10.589], [5.263, 10.559, 12.18], [3.713, 13.983, 4.056], [8.594, 7.608, 10.334], [13.342, 4.758, 1.198], [2.446, 11.456, 1.102], [7.478, 2.842, 11.701], [5.863, 2.988, 3.007], [8.021, 4.715, 6.756], [11.274, 8.058, 1.726], [12.267, 9.304, 11.861], [1.397, 8.881, 10.626], [1.14, 4.64, 7.336], [12.234, 1.436, 3.125], [0.693, 8.876, 6.537], [11.259, 9.618, 6.233], [4.129, 0.697, 11.906], [9.944, 13.524, 4.146], [12.648, 12.031, 1.033], [2.485, 7.569, 13.949], [9.751, 14.192, 14.167]]}}, "notes_on_the_results": {"why_null": "Values of youngs_modulus_gpa, bulk_modulus_gpa, shear_modulus_gpa and electronic_dielectric_constant that aren't known to be sound are left out."}, "run_times": ["melt and quench on a learned NEP in LAMMPS, and an anneal on PET-MAD-S 1.6, 6 runs (100 atoms): 847 to 887 s each on 4 vCPUs (AMD EPYC).", "r²SCAN+rVV10 relaxation in our DFT code, 6 runs (100 atoms): 58 to 175 s each on 8 vCPUs (AMD EPYC, Intel Xeon).", "r²SCAN optical spectrum and HSE06 levels in our DFT code, 6 runs (100 atoms): 126 to 180 s each on 16 vCPUs (AMD EPYC, Intel Xeon)."]}